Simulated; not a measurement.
{"defect": "Si in place of Zn", "passivant": "H", "place": "2.4 Å into the ZnO from interface 1, ZnO(11-20) under amorphous Al₂O₃", "stack": "amorphous Al₂O₃ on ZnO(11-20)", "series": ["H beside an impurity on one Zn site of ZnO (at Zn55) in a stack of amorphous Al₂O₃ on ZnO(11-20), by the impurity"], "model": "The clean cell has 253 atoms and is 11.2 × 10.4 Å in the plane. It repeats 13 Å of ZnO and 12 Å of amorphous Al₂O₃, with no vacuum. The periodic stack has 13 Å of ZnO(11-20), at its own lattice, and 12 Å of amorphous Al₂O₃, with two abrupt interfaces and no hydrogen. The glass was melted and quenched between the crystal's faces, with springs to keep the crystal whole, on the learned potential NEP89, and then annealed on the learned potential PET-MAD, while a restraint kept the layers from polarising along the normal. This one was chosen from 8 that r²SCAN relaxed, by their energies, gaps, built-in fields and odd coordinations. r²SCAN aged it by keeping whichever of 210 local disturbances lowered it without ordering the glass further, and relaxed its atoms and its period. One that lowered it by 0.3 eV, at rough settings, wasn't kept. It is one model of many possible local structures. The disorder of so small a cell leaves a built-in field of about 0.7 V/nm in the film, in HSE06, which shifts its levels with depth.", "method": "Plane-wave PAW DFT in our DFT code, with waves that fade out about a cutoff of 510 eV and end at 561, the one k-point (¼, ¼, ¼) and 0.01 eV of Gaussian smearing. The meta-GGA r²SCAN and the screened hybrid HSE06 each relaxed all the atoms, at a fixed lattice. The learned potential PET-MAD, which knows no charge, relaxed 104 starts of the bare defect and 175 with the passivant, and proposed their forms. Rough neutral single points, and then the relaxed states' orbitals, suggested which charges could be stable with the Fermi level between about 0.0 and 2.8 eV on HSE06's scale below. No charge past ±4 was tried, nor past ±2 in a cell that differs from the clean one only by an O atom or an added H. r²SCAN relaxed the likeliest forms, and any that were built by rule, with the charge +2, +1 or 0 when bare and +3, +2, +1 or 0 with the passivant. In each charge that the bare defect or the passivated one held, it also relaxed any new form among the lowest two that another learned potential found from those forms and 32 or more distortions. For the bare and the passivated defect that search had two rounds, whose starts and forms are counted together, repeats included. The second had more and other distortions, and handed up to twice as many forms to r²SCAN. HSE06 relaxed the lowest of them, and further starts. Each charge's lowest state was then solved again with a free spin and a search for lower electronic states. A charge counts only if it stays at the defect, and its periodic images are removed by this study's own solution of Komsa and Pasquarello's model for layered dielectrics. The single points are only of the charges that HSE06 holds. So small a cell can't show a shallow level. A layer's band edges are calculated apart, in the same functional on a k-mesh, and lined up by the potential at its inner atoms. They are the bulk material's, and lack a thin layer's confinement, though a monolayer's are those of the lone sheet. A crystal's have r²SCAN's shift from spin–orbit coupling, which nothing else has, and a glass's lie in the tails of its bands. No energy has vibrations or temperature.", "known_errors": "Against 10 measured activation energies of H₂'s reaction with dangling bonds and of the H's loss, with zero-point terms, HSE06 was 0.35 eV off on average (16% of their size). That missed our marks, but beat predicting no change between like cases. The others' mean misses were: HISS 0.36 eV (17%), r²SCAN 0.39 eV (18%). At the Si and Ge of a channel, its barriers counted from H₂ in the gas were on average 0.33 eV too low (21%), and its energies to free an H atom 0.48 eV too high (18%). Some of the measured barriers count from H₂ dissolved in the oxide, which could move that first error by 0.1 eV (6%) either way. Those are all in Si, SiGe, SiC or SiO₂, and no other material's, passivant's or step's energy was checked. r²SCAN's anharmonic X–H stretches were on average 2.6% from 12 measured ones, some of them on free surfaces. That failed our check, as it did no better between like cases than predicting no change. Against 10 measured levels of dangling bonds at Si and SiC under SiO₂, HSE06 was 0.58 eV off on average (28% of the gap). That failed our check, as it did no better between like cases than predicting no change. On Si its +1/0 levels were on average 0.31 eV too low (28%), and its 0/−1 levels 0.13 eV too high (12%). On SiC those of a C adatom over a second-layer C, which may not be the measured centre, were 2.01 eV too high (62%). Against 46 measured levels of main-group defects in bulk crystals, placed in the middle of such stacks' channels, HSE06 gave a value for 43, and was 0.13 eV off on average (7% of the gap). That missed our marks, but beat predicting no change between like cases. Against 24 measured levels of transition metals placed likewise, HSE06 was 0.18 eV off on average (13% of the gap). That passed our check. Against 9 measured levels in insulators, which are less surely assigned, HSE06 gave a value for 7, and was 0.54 eV off on average (8% of the insulator's calculated gap), mostly too low. That missed our marks, but beat predicting no change between like cases. Against 36 measured valence offsets at insulators, HSE06 was 0.73 eV off on average (36% of their size), mostly too low. That missed our marks, but beat predicting no change between like cases. HSE06's isotropic hyperfine couplings were a median of 22% from 9 measured ones. That missed our marks, but beat predicting no change between like cases. This stack's HSE06 barrier for holes from ZnO into amorphous Al₂O₃, as a mean over its interfaces, is 0.93 eV (85%) under the median of 2 laboratories' measurements. A 4×4 k-mesh moved r²SCAN's formation energies of seven defects by up to 0.03 eV (about 1%) in a stack on Si that is 12 Å wide, and a Si vacancy's by 0.18 eV (about 5%) in one of 11 Å. The search for forms had one round unless the method says two, and it can miss a lower one, above all in a glass. After one round, a harder search put some charge over 0.1 eV lower in r²SCAN in 18 of 70 random defects, by 0.55 eV on average (19% of those formation energies) and up to 1.3. After two, a third round did so in 8 of 50 others, by 0.47 eV on average (23% of those formation energies) and up to 1.0. A state with fewer than two unpaired electrons had our DFT code's light search for lower electronic states, and its standard one lowered none of 180 such states. In 139 defects, VASP's r²SCAN levels on the same structures differed by 0.02 eV on average (0.8% of the first layer's HSE06 gap). In 73 cases drawn at random, a wider search from another seed found a passivated form over 0.1 eV lower in r²SCAN for 21, by up to 3.44 eV (74% of its binding energy). In 69 cases, VASP's r²SCAN binding energy on the same structures differed by 0.03 eV on average (0.5%).", "notes": ["The lone interstitial: In HSE06's charge +1 it brings the new bond O79–H254.", "In HSE06 the valence band of amorphous Al₂O₃ reaches into the gap of ZnO, to 0.26 eV, so a level or a Fermi level under that lies in that band.", "Bare: None of the other charges that were tried gave HSE06 a deep level in that range. This cell can't show a shallow level.", "With the passivant: Other charges were tried only in r²SCAN, which gave none that HSE06 took up. This cell can't show a shallow level."], "conventions": "Edges, levels and orbitals count from each functional's own valence edge of ZnO, where that layer comes nearest to the bare defect, though a lone interstitial inside that layer counts from the edge at its own place. A built-in field makes that edge vary with depth, which moves any energy that changes the charge. A binding energy is what it takes to remove the passivant, and a reaction energy is negative where passivation gives energy off. An energy at an edge or at mid-gap has the Fermi level there in ZnO, and each defect in its lowest held charge. Atoms keep their numbers in the clean stack, added ones follow those, and z runs across the layers. Each near atom is at its periodic image nearest the defect, so a bond may cross the cell's edge. An IAO charge is an atom's charge in our DFT code's intrinsic atomic orbitals.", "band_edges_eV": {"HSE06": {"ZnO": {"valence": 0.0, "conduction": 2.52}, "amorphous Al₂O₃": {"valence": 0.26, "conduction": 5.7}}, "HISS": {"ZnO": {"valence": 0.0, "conduction": 3.44}, "amorphous Al₂O₃": {"valence": 0.17, "conduction": 6.68}}, "TASK": {"ZnO": {"valence": 0.0, "conduction": 2.21}, "amorphous Al₂O₃": {"valence": 0.05, "conduction": 6.17}}, "r²SCAN": {"ZnO": {"valence": 0.0, "conduction": 1.24}, "amorphous Al₂O₃": {"valence": 0.14, "conduction": 4.51}}, "G₀W₀ from HSE06, in the bulk crystal, on HSE06's scale, with no like correction to the defect's levels": {"known_error": "G₀W₀'s edges aren't shown to be better than the hybrids'. It has no vertex terms or vibrations, its gap of Si is 1.41 eV, or 26% over the 1.12 measured at room temperature, and a start from r²SCAN made seven crystals' gaps 6 to 15% narrower.", "ZnO": {"valence": -1.18, "conduction": 2.63}}}, "binding_energy_eV": {"against a free H atom": {"at the valence edge": {"HSE06": 3.98, "HISS": 4.52, "r²SCAN": 3.04}, "at mid-gap": {"HSE06": 2.72, "HISS": 2.8, "r²SCAN": 2.42}, "at the conduction edge": {"HSE06": 1.46, "HISS": 1.08, "r²SCAN": 1.8}}, "against interstitial H, as found at one place 5.5 Å into the ZnO": {"at the valence edge, where HSE06 gives that the charge +1": {"HSE06": 0.05, "r²SCAN": 0.04}, "at mid-gap, where HSE06 gives that the charge +1": {"HSE06": 0.05, "r²SCAN": 0.04}, "at the conduction edge, where HSE06 gives that the charge +1": {"HSE06": 0.05, "r²SCAN": 0.04}}}, "reaction_energy_at_mid-gap_eV": {"exchanging atoms with H₂ molecules": {"HSE06": -0.45, "HISS": -0.54}}, "effect on the gap of ZnO": {"bare, it has the charge +2 across the gap, as a fixed charge or an ionised donor; with the passivant, it has the charge +3 across the gap, as a fixed charge or an ionised donor": ["HSE06", "HISS", "r²SCAN"]}, "lowest_held_charges_as_the_Fermi_level_rises_through_that_gap": {"bare": {"HSE06": ["+2"], "HISS": ["+2"], "TASK": ["+2"], "r²SCAN": ["+2"]}, "passivated": {"HSE06": ["+3"], "HISS": ["+3"], "r²SCAN": ["+3"]}}, "charge_transition_levels_eV": {"bare": "No deep level was found.", "passivated": "No deep level was found."}, "agreement_of_the_functionals": {"spread_of_the_binding_energy_at_mid-gap": "0.38 eV, or 14% of HSE06's binding energy", "all_give_the_reaction_with_the_elements_one_sign": true, "all_give_one_effect_on_the_gap": true}, "bare_at_mid-gap_in_HSE06": [{"charge": "+2", "net_spin_moment_mu_B": 0, "atoms": [{"atom": "Si254", "bonds_angstrom": {"O250": 1.622, "O109": 1.641, "O83": 1.669, "O104": 1.674}, "bond_angles_degrees": [105.6, 108.6, 108.7, 109.5, 110.4, 113.8], "iao_charge": 1.64}, {"atom": "Zn63", "bonds_angstrom": {"O196": 1.956, "O238": 1.959, "O128": 1.974, "O113": 2.263}, "bond_angles_degrees": [77.0, 95.8, 100.1, 114.3, 117.5, 128.2], "iao_charge": 1.51, "iao_charge_in_the_clean_stack": 1.5}, {"atom": "O109", "bonds_angstrom": {"Si254": 1.641, "Zn50": 2.046, "Zn45": 2.055}, "bond_angles_degrees": [104.4, 117.8, 121.1], "iao_charge": -1.16, "iao_charge_in_the_clean_stack": -1.44}, {"atom": "Al140", "bonds_angstrom": {"O243": 1.74, "O234": 1.746, "O123": 1.762, "O220": 1.764}, "bond_angles_degrees": [88.9, 98.2, 106.5, 114.5, 115.3, 124.1], "iao_charge": 1.37, "iao_charge_in_the_clean_stack": 1.33}, {"atom": "O215", "bonds_angstrom": {"Al167": 1.764, "Al148": 1.789, "Al178": 1.993}, "bond_angles_degrees": [92.7, 93.9, 142.2], "iao_charge": -0.91, "iao_charge_in_the_clean_stack": -0.91}, {"atom": "Al150", "bonds_angstrom": {"O206": 1.726, "O241": 1.764, "O128": 1.785, "O224": 1.863}, "bond_angles_degrees": [95.4, 98.8, 106.6, 108.6, 121.5, 122.7], "iao_charge": 1.28, "iao_charge_in_the_clean_stack": 1.22}, {"atom": "O250", "bonds_angstrom": {"Si254": 1.622, "Zn61": 1.993, "Zn60": 2.012}, "bond_angles_degrees": [100.6, 124.5, 128.3], "iao_charge": -1.12, "iao_charge_in_the_clean_stack": -1.24}], "new_bonds_angstrom": {"Zn63–O113": 2.26, "O83–Si254": 1.67, "O104–Si254": 1.67, "O109–Si254": 1.64, "Al150–O224": 1.86, "Al178–O215": 1.99, "O250–Si254": 1.62}, "broken_bonds_angstrom": {"Zn63–O109": 2.75, "Al140–O215": 2.85, "Al150–O250": 2.94}, "largest_move_of_a_host_atom_angstrom": {"within 5 Å": 0.77, "beyond": 0.53}, "included_correction_for_periodic_images_eV": 0.33}], "passivated_in_HSE06": [{"charge": "+3", "net_spin_moment_mu_B": 0, "atoms": [{"atom": "Si254", "bonds_angstrom": {"O250": 1.628, "O109": 1.636, "O83": 1.669, "O104": 1.672}, "bond_angles_degrees": [104.4, 108.7, 109.3, 109.6, 110.9, 113.7], "iao_charge": 1.64}, {"atom": "H255", "bonds_angstrom": {"O110": 0.978}, "iao_charge": 0.33}, {"atom": "Zn61", "bonds_angstrom": {"O250": 1.936, "O206": 1.976, "O194": 1.977, "O252": 2.005}, "bond_angles_degrees": [96.5, 98.6, 109.6, 112.0, 117.2, 121.9], "iao_charge": 1.52, "iao_charge_in_the_clean_stack": 1.5}, {"atom": "O110", "bonds_angstrom": {"H255": 0.978, "Zn47": 2.038, "Zn53": 2.039, "Zn52": 2.053}, "bond_angles_degrees": [90.4, 91.2, 111.9, 114.1, 115.7, 131.2], "iao_charge": -1.14, "iao_charge_in_the_clean_stack": -1.44}, {"atom": "Zn63", "bonds_angstrom": {"O238": 1.955, "O196": 1.956, "O128": 1.973, "O113": 2.254}, "bond_angles_degrees": [77.4, 96.4, 101.5, 114.0, 117.0, 128.7], "iao_charge": 1.51, "iao_charge_in_the_clean_stack": 1.5}, {"atom": "O109", "bonds_angstrom": {"Si254": 1.636, "Zn50": 2.043, "Zn45": 2.06}, "bond_angles_degrees": [104.0, 118.6, 120.2], "iao_charge": -1.16, "iao_charge_in_the_clean_stack": -1.44}, {"atom": "Al140", "bonds_angstrom": {"O234": 1.743, "O243": 1.744, "O123": 1.76, "O220": 1.775}, "bond_angles_degrees": [88.5, 97.2, 105.6, 115.0, 115.2, 124.8], "iao_charge": 1.37, "iao_charge_in_the_clean_stack": 1.33}, {"atom": "O215", "bonds_angstrom": {"Al167": 1.771, "Al148": 1.789, "Al178": 1.974}, "bond_angles_degrees": [93.0, 93.8, 141.8], "iao_charge": -0.91, "iao_charge_in_the_clean_stack": -0.91}], "new_bonds_angstrom": {"Zn61–O206": 1.98, "Zn63–O113": 2.25, "O83–Si254": 1.67, "O104–Si254": 1.67, "O109–Si254": 1.64, "O110–H255": 0.98, "Al150–O224": 1.82, "Al178–O215": 1.97, "O250–Si254": 1.63}, "broken_bonds_angstrom": {"Zn61–O110": 2.91, "Zn63–O109": 2.8, "Al140–O215": 2.8, "Al150–O250": 3.06}, "largest_move_of_a_host_atom_angstrom": {"within 5 Å": 0.87, "beyond": 0.53}, "included_correction_for_periodic_images_eV": 0.75, "near_atoms_angstrom": {"O250": [-0.99, -0.3, 0.7], "Zn61": [0.41, 0.41, 1.83], "H255": [1.88, -0.35, 0.5], "Si254": [-1.88, 0.35, -0.5], "O110": [1.98, -0.41, -0.47], "O83": [-1.1, -0.13, -1.9], "Zn47": [0.89, 0.38, -2.0], "O252": [0.85, 2.28, 1.25], "O104": [-1.88, 2.02, -0.41], "Zn52": [1.83, -2.46, -0.39], "O194": [2.03, -0.62, 2.28], "Zn42": [-1.03, -2.27, -2.05], "O203": [0.84, -2.89, 1.37], "O109": [-3.42, -0.2, -0.55], "O206": [-0.49, 0.19, 3.58], "Zn53": [3.88, 0.33, -0.32], "O128": [-3.23, -0.53, 2.41], "Al133": [1.98, -2.37, 2.75], "Zn50": [-3.75, -2.21, -0.39], "Al152": [3.58, 0.0, 3.1], "O196": [4.58, -0.39, 1.41], "Zn45": [-4.68, 0.4, -2.06], "Zn63": [-4.87, 0.38, 1.78], "O238": [-4.61, 2.26, 1.33], "O113": [5.24, 0.73, 3.71], "Al148": [0.3, -3.46, 5.61], "Al178": [2.81, -2.32, 5.62], "O220": [1.29, 3.03, 6.45], "O243": [0.95, -5.13, 5.54], "O215": [1.44, -2.96, 6.9], "Al167": [1.76, -1.64, 8.04], "Al140": [1.56, 4.67, 7.06], "O234": [3.28, 4.82, 7.27], "O123": [0.38, 4.61, 8.37]}}], "hydrogen's_vibrations_in_r²SCAN": {"charge": "+3", "stretches_with_only_that_bond's_atoms_moving_per_cm": [{"bond": "O110–H255", "length_angstrom": 0.982, "with_H": {"harmonic": 3373, "anharmonic_fundamental": 3095}, "with_D": {"harmonic": 2456, "anharmonic_fundamental": 2309}}], "harmonic_modes_of_its_H_with_all_other_atoms_held_per_cm": [826, 946, 3285], "their_zero_point_energy_eV": {"H": 0.313, "D": 0.222}}, "higher_forms_with_the_passivant": {"charge +3": {"HSE06": [{"eV_higher": 0.12, "net_spin_moment_mu_B": 0, "new_bonds_angstrom": {"Zn63–O113": 2.26, "O83–Si254": 1.66, "O104–Si254": 1.69, "O109–Si254": 1.64, "Al150–O224": 1.82, "Al170–O185": 1.99, "Al178–O215": 1.99, "O241–H255": 0.99, "O250–Si254": 1.62}, "broken_bonds_angstrom": {"Zn63–O109": 2.73, "Al140–O215": 2.77, "Al150–O250": 2.93, "Al159–O185": 2.7}}], "r²SCAN": [{"eV_higher": 0.06, "net_spin_moment_mu_B": 0, "new_bonds_angstrom": {"O83–Si254": 1.66, "O104–Si254": 1.69, "O109–Si254": 1.66, "Al150–O224": 1.83, "Al170–O185": 2.0, "Al178–O215": 2.01, "O241–H255": 0.99, "O250–Si254": 1.62}, "broken_bonds_angstrom": {"Zn63–O109": 2.39, "Al140–O215": 2.73, "Al150–O250": 2.91, "Al159–O185": 2.71}}, {"eV_higher": 0.15, "net_spin_moment_mu_B": 0, "new_bonds_angstrom": {"Zn52–O98": 2.25, "Zn61–O206": 2.25, "O83–Si254": 1.67, "O104–Si254": 1.68, "O109–Si254": 1.65, "O110–H255": 0.97, "Al150–O224": 1.85, "Al170–O185": 2.02, "Al178–O215": 1.99, "O250–Si254": 1.63}, "broken_bonds_angstrom": {"Zn52–O110": 3.04, "Zn63–O109": 2.6, "Al140–O215": 2.79, "Al150–O250": 2.95, "Al159–O185": 2.66}}, {"eV_higher": 0.2, "net_spin_moment_mu_B": 0, "new_bonds_angstrom": {"Zn59–O212": 2.13, "Zn61–O206": 2.28, "Zn63–O113": 2.21, "O83–Si254": 1.65, "O104–Si254": 1.72, "O104–H255": 0.99, "O109–Si254": 1.63, "Al132–O230": 2.27, "Al150–O224": 1.85, "Al151–O194": 2.15, "Al154–O180": 2.06, "Al170–O185": 1.98, "Al178–O215": 1.98, "O250–Si254": 1.61}, "broken_bonds_angstrom": {"Zn41–O104": 2.39, "Zn59–O104": 3.35, "Zn63–O109": 2.79, "Al140–O215": 2.94, "Al150–O250": 2.87, "Al159–O185": 2.68}}, {"eV_higher": 0.25, "net_spin_moment_mu_B": 0, "new_bonds_angstrom": {"Zn63–O113": 2.17, "O83–Si254": 1.65, "O104–Si254": 1.67, "O109–Si254": 1.65, "O128–H255": 1.01, "Al150–O224": 1.8, "Al170–O185": 2.04, "Al178–O215": 1.99, "O250–Si254": 1.65}, "broken_bonds_angstrom": {"Zn63–O109": 2.77, "Al140–O215": 2.82, "Al150–O250": 2.99, "Al159–O185": 2.68}}, {"eV_higher": 0.29, "net_spin_moment_mu_B": 0, "new_bonds_angstrom": {"Zn61–O206": 2.29, "Zn63–O113": 2.26, "O83–Si254": 1.64, "O104–Si254": 1.65, "O109–Si254": 1.63, "Al150–O224": 1.81, "Al170–O185": 2.03, "Al178–O215": 1.99, "O250–Si254": 1.69, "O250–H255": 1.04}, "broken_bonds_angstrom": {"Zn63–O109": 2.69, "Al140–O215": 2.83, "Al150–O250": 2.97, "Al159–O185": 2.67}}, {"eV_higher": 0.46, "net_spin_moment_mu_B": 0, "new_bonds_angstrom": {"O83–Si254": 1.67, "O104–Si254": 1.67, "O109–Si254": 1.66, "Al133–O222": 1.95, "Al150–O224": 1.86, "Al178–O215": 1.87, "O203–H255": 0.97, "O250–Si254": 1.63}, "broken_bonds_angstrom": {"Zn52–O203": 3.19, "Zn63–O109": 2.31, "Al140–O215": 2.75, "Al150–O250": 2.96, "Al178–O222": 2.54}}, {"eV_higher": 0.6, "net_spin_moment_mu_B": 0, "new_bonds_angstrom": {"O83–Si254": 1.68, "O87–H255": 0.98, "O104–Si254": 1.68, "O109–Si254": 1.64, "Al150–O224": 1.86, "Al178–O215": 2.0, "O250–Si254": 1.62}, "broken_bonds_angstrom": {"Zn33–O87": 2.86, "Zn63–O109": 2.63, "Al140–O215": 2.83, "Al150–O250": 2.94}}, {"eV_higher": 0.82, "net_spin_moment_mu_B": 0, "new_bonds_angstrom": {"Zn50–O102": 2.24, "Zn56–O104": 2.18, "Zn59–O212": 2.14, "Zn60–O206": 2.14, "O83–Si254": 1.67, "O100–Si254": 1.66, "O104–H255": 0.97, "O109–Si254": 1.64, "Al133–O222": 2.26, "Al150–O224": 1.82, "Al154–O180": 2.03, "O250–Si254": 1.63}, "broken_bonds_angstrom": {"Zn50–O109": 2.94, "Zn56–O100": 3.1, "Zn59–O104": 2.97, "Zn60–O100": 3.04, "Al150–O250": 3.01, "Al176–O207": 2.86}}, {"eV_higher": 0.88, "net_spin_moment_mu_B": 0, "new_bonds_angstrom": {"Zn60–O206": 2.08, "O83–Si254": 1.66, "O100–Si254": 1.67, "O104–H255": 0.97, "O109–Si254": 1.67, "Al133–O222": 2.24, "Al150–O224": 1.82, "Al154–O180": 2.13, "O250–Si254": 1.61}, "broken_bonds_angstrom": {"Zn56–O100": 2.32, "Zn60–O100": 3.22, "Al150–O250": 3.06, "Al176–O207": 2.76}}, {"eV_higher": 0.91, "net_spin_moment_mu_B": 0, "new_bonds_angstrom": {"Zn50–O102": 2.22, "Zn56–O104": 2.14, "Zn59–O212": 2.12, "O83–Si254": 1.65, "O100–Si254": 1.69, "O104–H255": 0.97, "O109–Si254": 1.63, "Al150–O224": 1.84, "Al154–O180": 2.02, "O250–Si254": 1.62}, "broken_bonds_angstrom": {"Zn50–O109": 2.95, "Zn56–O100": 3.17, "Zn59–O104": 3.08, "Al150–O250": 2.97, "Al176–O207": 2.84}}, {"eV_higher": 1.17, "net_spin_moment_mu_B": 0, "new_bonds_angstrom": {"O83–Si254": 1.74, "O83–H255": 0.97, "O104–Si254": 1.65, "O109–Si254": 1.63, "Al150–O224": 1.86, "O250–Si254": 1.61}, "broken_bonds_angstrom": {"Zn42–O83": 2.3, "Zn47–O83": 3.07, "Zn63–O109": 2.46, "Al150–O250": 3.03}}]}}, "charges_tried_and_not_held_with_the_passivant": {"r²SCAN": {"+2": "an electron lay in the stack's own empty states, wholly or in part", "0": "an electron lay in the stack's own empty states, wholly or in part"}}, "run_times": ["r²SCAN relaxation in our DFT code, 25 runs (253 to 254 atoms): 65 to 318 s each on 16 vCPUs (AMD EPYC, AMD EPYC 9755, Intel Xeon).", "search of the defect's forms with the learned potential PET-MAD, 6 runs (253 to 254 atoms): 270 to 1,271 s each on 16 vCPUs (AMD EPYC, Intel Xeon).", "r²SCAN single point with a search for lower states in our DFT code, 4 runs (253 to 254 atoms): 106 to 646 s each on 16 vCPUs (AMD EPYC, Intel Xeon).", "r²SCAN rough single points on the proposed forms in our DFT code, 19 runs (253 to 254 atoms): 87 to 183 s each on 16 vCPUs (AMD EPYC, AMD EPYC 9755, AMD EPYC 9R45, Intel Xeon, Intel Xeon 6975P-C, Intel Xeon Platinum 8488C).", "r²SCAN relaxation in our DFT code, 43 runs (253 to 254 atoms): 10 to 33 s each on one H100.", "relaxations with a learned potential, and not DFT, 12 runs (253 to 254 atoms): 7 to 22 s each on one shared H100.", "r²SCAN single point with a search for lower states in our DFT code, 5 runs (253 to 254 atoms): 11 to 12 s each on one H100.", "HSE06 relaxation in our DFT code, 6 runs (253 to 254 atoms): 237 to 936 s each on 16 vCPUs (AMD EPYC, Intel Xeon, Intel Xeon 6975P-C).", "HSE06 single point with a search for lower states in our DFT code (253 atoms): 45 s on one H200.", "HSE06 relaxation in our DFT code, 4 runs (253 to 254 atoms): 15 to 27 s each on one H100.", "HSE06 single point with a search for lower states in our DFT code, 2 runs (253 to 254 atoms): 34 s each on one H100.", "HISS single point with a search for lower states in our DFT code, 2 runs (253 to 254 atoms): 47 to 49 s each on one H100.", "HISS single point with a search for lower states in our DFT code (253 atoms): 56 s on one H200.", "TASK single point with a search for lower states in our DFT code (253 atoms): 12 s on one H100.", "TASK single point with a search for lower states in our DFT code (253 atoms): 144 s on 16 vCPUs (AMD EPYC).", "r²SCAN displacements of hydrogen in our DFT code (254 atoms): 570 s on 16 vCPUs (AMD EPYC 9755).", "HSE06 single point with a search for lower states in our DFT code, 3 runs (254 atoms): 649 to 1,034 s each on 32 vCPUs (AMD EPYC, AMD EPYC 9755)."]}